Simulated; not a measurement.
{"title": "On bare bixbyite In₂O₃(111), one In atom takes 3 Cl and then 1 PEt₃", "sort": "ligand addition", "process": "A model of a step in thermal atomic layer etching. Materials and reagents are varied systematically, so this pair needn't be a known or workable etch.", "surface": "bare bixbyite In₂O₃(111). The reacting atom is one of the top In atoms, chosen for its low coordination. It starts with 5 O as neighbours.", "notation": "Each energy is that of its equation's right side less the left, so it's negative where energy is released. What isn't in square brackets is a gas. PEt₃ is triethylphosphine.", "series": [{"series": "On oxides, a metal atom takes 3 Cl and then 1 PEt₃", "what_changes": "the surface", "here": "bare bixbyite In₂O₃(111)"}, {"series": "On the (111) face of a bixbyite oxide, a metal atom takes 3 Cl and then 1 PEt₃", "what_changes": "the compound", "here": "In₂O₃"}, {"series": "On bare bixbyite In₂O₃(111), one In atom takes 3 Cl and then 1 of a neutral base", "what_changes": "the ligand", "here": "PEt₃"}, {"series": "On bare bixbyite In₂O₃(111), one In atom takes 3 Cl and then one PEt₃ after another", "what_changes": "their number", "here": 1}], "method": {"slab": "The slab was cut from the bulk crystal, with 3 trilayers, of which the lowest is held. Its back is bare and relaxed. For this record DFT relaxed all but the 40 held atoms of the slab's 120 (In₄₈O₇₂), in a periodic cell of 14.32 by 14.32 Å at 120° (1.78 nm²) that is 27.5 Å high.", "dft": "Plane-wave PAW DFT in our DFT code, with a cutoff of 570 eV (around which the plane waves fade out), the Γ point alone, Gaussian smearing of 0.02 eV and a dipole correction. Each gas is one molecule in a box, at the same cutoff. Structures were converged on r²SCAN+rVV10's own forces, to 0.03 eV/Å unless a doubt says otherwise, by our optimiser, in which a learned potential only chooses the next point. Each energy is then a single point with a search for lower electronic states, magnetic ones included. The values in HSE06-D3(BJ), rev-vdW-DF2, RPBE and ωB97M-V are such single points on r²SCAN+rVV10's structures, and not those methods' own minima or saddles. RPBE has no dispersion term, so can put a state that dispersion binds, as it does a large adsorbed molecule, far too high.", "search": "Each changed surface was searched with the potential PET-MAD-S 1.6, learned from r²SCAN without spin, with D3(BJ) added, in 480 to 816 relaxations from random starts, short hot dynamics, ligands placed anew, hops of anions and hops of protons. Only forms in which every ligand is whole and bonded to the reacting atom, and no other metal atom has moved by over 1.6 Å, were counted. Those counts include a deeper search, from new starts and with more moves of anions, for the surface with 3 Cl on its In atom and 3 H on its O atoms, the surface with 3 Cl and 1 PEt₃ on its In atom and 3 H on its O atoms and the surface without its In atom and with 3 H in its place. Some of its starts had the Cl and OH where other ligands' searches had put them. The vacancy was also searched without the limit on moves, which gained 0.1 eV at most. More starts were then made from these states' forms and their relatives' (with other ligands, or more or fewer, on this slab or a like one), and most were first relaxed and ranked with a second learned potential. Such a start led DFT to the given form of [the surface with 3 Cl on its In atom and 3 H on its O atoms] and [the surface with 3 Cl and 1 PEt₃ on its In atom and 3 H on its O atoms]. This record's counts and times leave out that ranking, and the starts that weren't kept. Molecules' shapes and spins were searched with the learned potential OrbMol-v2. DFT relaxed the lowest one or few of each, and its own lowest is given. A lower form may exist.", "crystal": "The bulk crystal is In₂O₃ in the space group Ia-3, relaxed in r²SCAN+rVV10, with a 3×3×3 mesh of k-points."}, "known_errors": ["This sort of step hasn't been checked against measurements on surfaces.", "A search with twice the effort and another seed led DFT to a form of one of the changed surfaces over 0.1 eV lower in 11 of 46 repeated cases (by up to 1.33 eV). Those repeats were made without any deeper search. On halides, slabs with 1.5 to 2.1 times the atoms changed 12 cases' energies by 0.076 eV on average (2.1% of their mean size), and by at most 0.22. VASP, on the same structures and where it found the same total moments, changed 26 cases' energies by 0.035 eV on average (1.3% of their mean size), and by at most 0.18. A finer k-mesh changed 24 cases' energies by 0.007 eV on average (0.2% of their mean size), and by at most 0.08.", "With two or more ligands on the atom, one search alone can miss a far lower form. ", "Molecules and crystals passed our check of the changes between like cases, against measured or tabulated enthalpies, which include the vibrations that these energies lack. r²SCAN+rVV10's mean errors, with their shares of the enthalpies' mean size, were 0.17 eV (5%) for 19 sublimations of halides, 0.10 eV (9%) for 13 gaseous dimers and adducts, 0.31 eV (33%) for 9 gas reactions that each exchange two to four F for Cl (half of it from InF₃ alone) and 0.33 eV (35%) for 4 reactions that form gaseous acetylacetonates. In the first two groups its values mostly lie above the enthalpies. On r²SCAN+rVV10's structures the four shares were 4, 8, 50 and 52% in HSE06-D3(BJ); 11, 10, 39 and 46% in rev-vdW-DF2; 43, 42, 41 and 53% in RPBE; 4, 5, 35 and 24% in ωB97M-V.", "Energies are electronic ones, extrapolated to no smearing, with no zero-point, thermal or entropy terms and no spin–orbit coupling. They hold for this slab and coverage, and the slab's size wasn't varied for this case.", "These are differences between minima. No barrier was calculated, nor any decomposition of the ligands, and each gas is the one written molecule, though some would condense or form larger ones."], "values": [{"quantity": "energy to take up the last ligand", "definition": "[the surface with 3 Cl on its In atom and 3 H on its O atoms] + PEt₃ → [the surface with 3 Cl and 1 PEt₃ on its In atom and 3 H on its O atoms]", "eV": {"r²SCAN+rVV10": -1.41, "HSE06-D3(BJ)": -1.59, "rev-vdW-DF2": -1.37, "RPBE": -0.49, "ωB97M-V": -1.51}, "agreement": "The 4 methods with dispersion agree on the sign, and span 0.22 eV, or 16% of r²SCAN+rVV10's value. RPBE, without dispersion, has the same sign as r²SCAN+rVV10."}, {"quantity": "energy for the atom to leave with its ligands", "definition": "[the surface with 3 Cl and 1 PEt₃ on its In atom and 3 H on its O atoms] → [the surface without its In atom and with 3 H in its place] + InCl₃(PEt₃)", "eV": {"r²SCAN+rVV10": 3.6, "HSE06-D3(BJ)": 3.56, "rev-vdW-DF2": 2.86, "RPBE": 0.48, "ωB97M-V": 3.78}, "agreement": "The 4 methods with dispersion agree on the sign, and span 0.92 eV, or 26% of r²SCAN+rVV10's value. RPBE, without dispersion, has the same sign as r²SCAN+rVV10."}, {"quantity": "energy of the whole removal from this site", "definition": "[the starting surface] + 3 HCl + PEt₃ → [the surface without its In atom and with 3 H in its place] + InCl₃(PEt₃)", "eV": {"r²SCAN+rVV10": -3.06, "HSE06-D3(BJ)": -3.22, "rev-vdW-DF2": -2.82, "RPBE": -2.68, "ωB97M-V": -3.0}, "agreement": "The 4 methods with dispersion agree on the sign, and span 0.40 eV, or 13% of r²SCAN+rVV10's value. RPBE, without dispersion, has the same sign as r²SCAN+rVV10."}, {"quantity": "energy of the whole removal from the bulk crystal", "definition": "[one In atom's share of the bulk crystal] + 3 HCl + PEt₃ → InCl₃(PEt₃) + 1.5 H₂O", "eV": {"r²SCAN+rVV10": -1.82, "HSE06-D3(BJ)": -2.07, "rev-vdW-DF2": -1.9, "RPBE": -2.37, "ωB97M-V": -1.82}, "agreement": "The 4 methods with dispersion agree on the sign, and span 0.25 eV, or 14% of r²SCAN+rVV10's value. RPBE, without dispersion, has the same sign as r²SCAN+rVV10."}], "notes": ["In the search for the surface with 3 Cl on its In atom and 3 H on its O atoms, the learned potential met a form 0.98 eV below the given one, in which a ligand was no longer bonded to the reacting atom, and which DFT didn't calculate. That form was passed over, so the state may be metastable.", "With 3 Cl, 3 of the surface's own O have changed site. That state's energy includes this, on which the methods can differ much.", "With 3 Cl, a ligand is mainly bonded to a neighbouring In atom.", "In the search for the surface with 3 Cl and 1 PEt₃ on its In atom and 3 H on its O atoms, the learned potential met a form 1.32 eV below the given one, in which a ligand broke up or bonded to another atom than a metal's, and which DFT didn't calculate. That form was passed over, so the state may be metastable.", "With 3 Cl and 1 PEt₃, 1 Cl lies under the surface, and no way there was calculated. So that state's energy isn't that of binding on top.", "With 3 Cl and 1 PEt₃, 2 of the surface's own O have changed site. That state's energy includes this, on which the methods can differ much."], "states": {"about": "All of these are r²SCAN+rVV10's, unless a key names another method. An atom's number is its place in the cell, and a bonded neighbour is any atom within about 1.3 times the sum of the covalent radii. A slab's gap and edges are those of the whole thin slab at its k-points, surface states and underside included, so they aren't the material's own. Where a molecule has no bound empty level, its LUMO is a state of its box. The dipole is the whole cell's, and is positive where its positive end is on top. Numbers differ from state to state. Positions are those of the reacting atom, its ligands and their bonded neighbours, or of the atoms around a vacancy, with the vacuum along +z.", "each": [{"state": "the starting surface", "formula": "In₄₈O₇₂", "bonded_neighbours_Å": {"In107": "O116 2.10, O78 2.13, O109 2.13, O110 2.15, O89 2.30"}, "bonds_that_tie_it_to_the_surface_Å": {"In107": [2.1, 2.13, 2.13, 2.15, 2.3]}, "bader_charges_e": {"In107": 1.91}, "gap_eV": {"r²SCAN+rVV10": 1.42, "HSE06-D3(BJ)": 2.39}, "band_edges_from_the_vacuum_eV": {"r²SCAN+rVV10": {"highest_filled": -6.51, "lowest_empty": -5.09}, "HSE06-D3(BJ)": {"highest_filled": -7.19, "lowest_empty": -4.8}}, "dipole_e_Å": 0.0, "positions_Å": "O78 5.51 3.12 10.99; O89 3.23 4.23 12.35; In107 5.17 3.21 13.09; O109 6.97 2.15 13.48; O110 5.53 5.29 13.48; O116 3.66 1.83 13.58"}, {"state": "the surface with 3 Cl on its In atom and 3 H on its O atoms", "formula": "In₄₈H₃O₇₂Cl₃", "other_starts_relaxed_by_dft_lie_higher_by_eV": [0.63, 0.97, 0.97, 1.12, 1.3, 1.31, 1.39], "bonded_neighbours_Å": {"In107": "O110 2.00, O78 2.12, O89 2.14, Cl124 2.54, Cl125 2.68", "H121": "O109 0.96", "H122": "O116 0.96", "H123": "O118 0.96"}, "bonds_that_tie_it_to_the_surface_Å": {"In107": [2.0, 2.12, 2.14]}, "ligands'_bonds_to_metal_atoms_Å": ["Cl: Cl124–In93 2.80, Cl124–In105 2.70, Cl124–In107 2.54", "Cl: Cl125–In102 2.52, Cl125–In107 2.68", "Cl: Cl126–In99 2.52, Cl126–In106 2.82, Cl126–In107 3.08"], "rise_from_its_starting_place_Å": 0.02, "bader_charges_e": {"In107": 1.84, "Cl124": -0.61, "Cl125": -0.64, "Cl126": -0.65, "sum over the ligands": -1.89}, "gap_eV": {"r²SCAN+rVV10": 1.5, "HSE06-D3(BJ)": 2.49}, "dipole_e_Å": 0.3}, {"state": "the surface with 3 Cl and 1 PEt₃ on its In atom and 3 H on its O atoms", "formula": "In₄₈PC₆H₁₈O₇₂Cl₃", "other_starts_relaxed_by_dft_lie_higher_by_eV": [0.67, 0.67, 0.72, 0.89, 0.94, 0.95], "bonded_neighbours_Å": {"In107": "O116 2.08, O110 2.10, O89 2.29, Cl126 2.66, Cl124 2.93, P127 2.67", "H121": "O78 0.96", "H122": "O120 0.96", "H123": "O109 0.96"}, "bonds_that_tie_it_to_the_surface_Å": {"In107": [2.08, 2.1, 2.29]}, "ligands'_bonds_to_metal_atoms_Å": ["Cl: Cl124–In99 2.76, Cl124–In106 2.63, Cl124–In107 2.93", "Cl: Cl125–In102 2.77, Cl125–In105 2.80, Cl125–In107 3.15", "Cl: Cl126–In55 2.64, Cl126–In60 2.64, Cl126–In63 3.01, Cl126–In107 2.66", "PEt₃: P127–In107 2.67"], "rise_from_its_starting_place_Å": 0.84, "bader_charges_e": {"In107": 1.74, "Cl124": -0.67, "Cl125": -0.71, "Cl126": -0.69, "P127": 1.63, "sum over the ligands": -1.78}, "gap_eV": {"r²SCAN+rVV10": 1.47, "HSE06-D3(BJ)": 2.43}, "band_edges_from_the_vacuum_eV": {"r²SCAN+rVV10": {"highest_filled": -5.41, "lowest_empty": -3.94}, "HSE06-D3(BJ)": {"highest_filled": -6.14, "lowest_empty": -3.71}}, "dipole_e_Å": 1.01, "positions_Å": "In55 5.39 1.10 9.70; In60 7.23 4.20 9.88; In63 3.70 4.33 10.20; O78 10.22 8.14 14.34; O89 3.26 4.15 12.27; In99 7.37 -0.20 12.97; In102 3.50 6.26 12.90; In105 1.70 2.80 13.10; In106 9.17 3.04 13.02; In107 4.70 3.52 13.93; O109 9.10 -0.81 14.26; O110 5.40 5.47 13.57; O116 3.49 1.83 13.86; O120 1.72 -0.99 14.10; H121 10.15 8.03 15.30; H122 1.74 -0.86 15.06; H123 9.04 -0.75 15.21; Cl124 7.19 2.10 14.49; Cl125 2.04 4.95 14.86; Cl126 5.86 2.81 11.65; P127 4.83 3.85 16.58; C128 4.53 5.56 17.17; C129 5.61 6.56 16.75; C130 6.41 3.37 17.38; C131 6.47 3.61 18.89; C132 3.54 2.84 17.40; C133 3.74 1.34 17.20; H134 3.56 5.86 16.78; H135 4.45 5.50 18.26; H136 5.63 6.69 15.67; H137 6.60 6.26 17.09; H138 5.39 7.54 17.19; H139 7.20 3.90 16.86; H140 6.57 2.31 17.15; H141 6.39 4.67 19.14; H142 7.43 3.26 19.28; H143 5.68 3.08 19.42; H144 3.52 3.11 18.46; H145 2.59 3.17 16.96; H146 4.66 0.99 17.66; H147 2.91 0.80 17.65; H148 3.76 1.10 16.13"}, {"state": "PEt₃", "formula": "PC₆H₁₅", "other_starts_relaxed_by_dft_lie_higher_by_eV": [0.1], "bader_charges_e": {"P1": 1.51}}, {"state": "the surface without its In atom and with 3 H in its place", "formula": "In₄₇H₃O₇₂", "other_starts_relaxed_by_dft_lie_higher_by_eV": [0.07, 0.17], "bonded_neighbours_Å": {"H120": "O108 1.00", "H121": "O109 0.97", "H122": "O115 0.96", "O108": "H120 1.00, In106 2.19, In99 2.20", "O78": "In60 2.15, In55 2.18, In63 2.21", "O89": "In102 2.10, In105 2.11, In63 2.19", "O109": "H121 0.97, In104 2.14, In102 2.18", "O115": "H122 0.96, In93 2.16, In105 2.16"}, "gap_eV": {"r²SCAN+rVV10": 1.46, "HSE06-D3(BJ)": 2.44}, "dipole_e_Å": 0.03, "positions_Å": "O78 5.58 3.09 11.04; O89 3.15 4.25 12.43; O108 6.95 2.18 13.29; O109 5.50 5.57 13.58; O115 3.37 1.67 13.91; H120 6.40 2.57 12.55; H121 5.46 4.63 13.36; H122 4.22 2.13 13.91"}, {"state": "InCl₃(PEt₃)", "formula": "InPC₆H₁₅Cl₃", "other_starts_relaxed_by_dft_lie_higher_by_eV": [0.09], "bonded_neighbours_Å": {"In1": "Cl4 2.36, Cl2 2.36, Cl3 2.36, P5 2.58"}, "bader_charges_e": {"In1": 1.53, "Cl2": -0.63, "Cl3": -0.63, "Cl4": -0.63, "P5": 1.67}, "homo_lumo_gap_eV": {"r²SCAN+rVV10": 5.18, "HSE06-D3(BJ)": 5.94}, "positions_Å": "In1 7.71 10.31 8.46; Cl2 8.08 9.58 6.25; Cl3 6.45 8.83 9.80; Cl4 7.16 12.59 8.70; P5 10.05 10.14 9.54; C6 11.38 10.45 8.33; C7 12.80 10.21 8.85; C8 10.26 11.33 10.91; C9 9.15 11.22 11.95; C10 10.30 8.47 10.23; C11 10.24 7.39 9.16; H12 11.16 9.82 7.47; H13 11.24 11.48 8.00; H14 12.95 9.18 9.15; H15 13.52 10.44 8.06; H16 13.03 10.85 9.70; H17 11.25 11.18 11.35; H18 10.25 12.32 10.45; H19 9.31 11.96 12.74; H20 9.14 10.24 12.42; H21 8.17 11.40 11.51; H22 11.25 8.46 10.77; H23 9.50 8.33 10.96; H24 11.03 7.50 8.42; H25 10.34 6.41 9.62; H26 9.28 7.41 8.63"}, {"state": "HCl", "formula": "HCl", "bonded_neighbours_Å": {"H1": "Cl2 1.28"}, "bader_charges_e": {"H1": 0.29, "Cl2": -0.29}}, {"state": "H₂O", "formula": "H₂O", "bonded_neighbours_Å": {"H1": "O2 0.96"}, "bader_charges_e": {"H1": 0.57, "O2": -1.14}}]}, "run_times": ["r²SCAN+rVV10 relaxation in our DFT code, with the learned potential PET-MAD choosing the steps, 24 runs (120 to 148 atoms): 43 to 509 s each on 16 vCPUs (AMD EPYC, AMD EPYC 9755, Intel Xeon).", "r²SCAN+rVV10 single point in our DFT code, with a search for lower electronic states, 24 runs (120 to 148 atoms): 70 to 435 s each on 16 vCPUs (AMD EPYC, AMD EPYC 9755, Intel Xeon).", "search for low forms with the learned potential PET-MAD and D3(BJ), 22 runs (122 to 150 atoms): 722 to 8,213 s each on 16 vCPUs (AMD EPYC, Intel Xeon).", "search for low forms with the learned potential PET-MAD and D3(BJ), 2 runs (120 to 122 atoms): 1,525 to 2,192 s each on 32 vCPUs (AMD EPYC).", "rev-vdW-DF2 single point in our DFT code, with a search for lower electronic states, 5 runs (120 to 148 atoms): 56 to 210 s each on 16 vCPUs (AMD EPYC, AMD EPYC 9755).", "RPBE single point in our DFT code, with a search for lower electronic states, 5 runs (120 to 148 atoms): 35 to 134 s each on 16 vCPUs (AMD EPYC, AMD EPYC 9755).", "HSE06-D3(BJ) single point in our DFT code, with a search for lower electronic states, 4 runs (120 to 148 atoms): 15 to 20 s each on one H100.", "ωB97M-V single point in our DFT code, with a search for lower electronic states, 2 runs (120 to 122 atoms): 31 to 50 s each on one H200.", "ωB97M-V single point in our DFT code, with a search for lower electronic states, 3 runs (122 to 148 atoms): 39 to 43 s each on one H100.", "search for a molecule's low forms with the learned potential OrbMol-v2, 4 runs (2 to 26 atoms): 8 to 58 s each on 8 vCPUs (AMD EPYC, Intel Xeon).", "r²SCAN+rVV10 relaxation of a molecule in our DFT code, with the learned potential OrbMol-v2 choosing the steps, 6 runs (2 to 26 atoms): 13 to 102 s each on 16 vCPUs (AMD EPYC, Intel Xeon).", "r²SCAN+rVV10 single point of a molecule in our DFT code, with a search for lower electronic states, 4 runs (2 to 22 atoms): 32 to 63 s each on 8 vCPUs (AMD EPYC).", "rev-vdW-DF2 single point of a molecule in our DFT code, with a search for lower electronic states, 3 runs (2 to 22 atoms): 18 to 40 s each on 8 vCPUs (AMD EPYC).", "RPBE single point of a molecule in our DFT code, with a search for lower electronic states, 3 runs (2 to 22 atoms): 9 to 18 s each on 8 vCPUs (AMD EPYC).", "HSE06-D3(BJ) single point of a molecule in our DFT code, with a search for lower electronic states (22 atoms): 15 s on one H200.", "ωB97M-V single point of a molecule in our DFT code, with a search for lower electronic states (22 atoms): 21 s on one H200.", "HSE06-D3(BJ) single point in our DFT code, with a search for lower electronic states (122 atoms): 17 s on one H200.", "r²SCAN+rVV10 single point of a molecule in our DFT code, with a search for lower electronic states, 2 runs (26 atoms): 88 to 129 s each on 16 vCPUs (Intel Xeon).", "rev-vdW-DF2 single point of a molecule in our DFT code, with a search for lower electronic states (26 atoms): 72 s on 16 vCPUs (Intel Xeon).", "RPBE single point of a molecule in our DFT code, with a search for lower electronic states (26 atoms): 23 s on 16 vCPUs (AMD EPYC 9R45).", "HSE06-D3(BJ) single point of a molecule in our DFT code, with a search for lower electronic states (26 atoms): 109 s on 16 vCPUs (Intel Xeon).", "ωB97M-V single point of a molecule in our DFT code, with a search for lower electronic states (26 atoms): 280 s on 16 vCPUs (Intel Xeon).", "HSE06-D3(BJ) single point of a molecule in our DFT code, with a search for lower electronic states, 2 runs (2 to 3 atoms): 17 to 20 s each on 8 vCPUs (AMD EPYC).", "ωB97M-V single point of a molecule in our DFT code, with a search for lower electronic states, 2 runs (2 to 3 atoms): 60 to 66 s each on 8 vCPUs (AMD EPYC).", "r²SCAN+rVV10 single point of the bulk crystal in our DFT code, with a search for lower electronic states (40 atoms): 20 s on 16 vCPUs (AMD EPYC).", "rev-vdW-DF2 single point of the bulk crystal in our DFT code, with a search for lower electronic states (40 atoms): 20 s on 16 vCPUs (Intel Xeon).", "RPBE single point of the bulk crystal in our DFT code, with a search for lower electronic states (40 atoms): 14 s on 16 vCPUs (Intel Xeon).", "HSE06-D3(BJ) single point of the bulk crystal in our DFT code, with a search for lower electronic states (40 atoms): 23 s on one H100.", "ωB97M-V single point of the bulk crystal in our DFT code, with a search for lower electronic states (40 atoms): 45 s on one H200."]}